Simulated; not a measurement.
{"formula": "Ba2CdBiAs", "space_group": "Cmc2_1", "property": "orbital make-up of the electronic states", "method": {"name": "r²SCAN+rVV10, with Löwdin's projections of the states", "program": "our DFT code", "known_error": "In our tests on 61 crystals, our DFT code and VASP agreed within 0.05 eV on a centre and 1 point on a share nine times in ten, but another choice of orbitals often changes a share by 10 to 60% of itself, and typically moves a centre by 0.1 eV, or by 0.3 for an early metal's d and 0.7 for a metal's p."}, "notes": ["Our DFT code projects the states on free atoms' orbitals, made orthogonal by Löwdin's method, and our own script averages over energy, so counts and shares are approximate.", "A shell's centre is the mean energy of the middle 80% of its filled states, over all its element's atoms, and its marks are the means around their 10% and 90% points. Its count includes its share of the bonds, so a formally empty shell has one too.", "In our tests against measurement (in arXiv:1505.05245 and arXiv:2007.11150), r²SCAN put the d states of Zn and Cd 1.6 to 3.2 eV too high.", "Energies are from the valence-band top, and states are counted down to −17 eV. A shell may have gaps between its marks, so its centre is a mean and needn't be a level. Weight in a distant band can pull a mark far out, and the centre too.", "The shares of the highest filled and the lowest empty state are means over any states that are degenerate with them. Those within 0.3 eV can differ, since a flatter band nearby can outweigh that state.", "The empty d shell of Ba is projected on for the shares, and not for the counts.", "The d shell of Ba is wide enough to take in part of the neighbours' states, so its weight in the filled states can be too high.", "These states are calculated without spin–orbit coupling, which would split Ba 5p and Bi 6p, and could mix or swap the make-up of the band edges.", "The remaining notes are on the crystal's structure and ground state.", "The ground state's two gaps alone don't show whether spin–orbit coupling has inverted the bands.", "Without spin–orbit coupling, the gap in r²SCAN+rVV10 of a compound of Pb, Bi or Po can be far wider than the real one, as it is in PbTe and Bi₂Te₃.", "With spin–orbit coupling a gap in r²SCAN+rVV10 is usually too narrow, unless the bands are inverted, so it needn't be nearer the real one than the gap without."], "caution": "Some of these results are doubtful; see the notes after them.", "values": {"filled_shells": {"Ba 5p": {"electrons_per_atom": 6.0, "centre_eV": -13.59, "lower_mark_eV": -13.9, "upper_mark_eV": -13.0}, "Cd 4d": {"electrons_per_atom": 10.0, "centre_eV": -8.89, "lower_mark_eV": -9.3, "upper_mark_eV": -8.6}, "Bi 6s": {"electrons_per_atom": 1.8, "centre_eV": -10.11, "lower_mark_eV": -11.1, "upper_mark_eV": -8.6}, "Bi 6p": {"electrons_per_atom": 4.8, "centre_eV": -1.42, "lower_mark_eV": -3.4, "upper_mark_eV": -0.6}, "As 4s": {"electrons_per_atom": 1.8, "centre_eV": -9.95, "lower_mark_eV": -11.3, "upper_mark_eV": -7.8}, "As 4p": {"electrons_per_atom": 4.8, "centre_eV": -1.76, "lower_mark_eV": -4.0, "upper_mark_eV": -0.9}}, "shares_within_0.3_eV_of_the_valence_band_top_percent": {"Bi 6p": 68, "Ba 5d": 19, "As 4p": 9, "Cd 4d": 1, "the rest": 4}, "shares_within_0.3_eV_of_the_conduction_band_bottom_percent": {"Ba 5d": 21, "Bi 6p": 16, "As 4s": 9, "As 4p": 9, "Bi 6s": 5, "the rest": 41}, "shares_of_the_highest_filled_state_percent": {"Bi 6p": 74, "Ba 5d": 14, "As 4p": 8, "Cd 4d": 1, "the rest": 3}, "shares_of_the_lowest_empty_state_percent": {"Ba 5d": 15, "Bi 6p": 14, "As 4s": 11, "Bi 6s": 7, "As 4p": 2, "the rest": 50}}, "structure": {"cell": {"a": 4.777, "b": 17.613, "c": 8.475}, "sites": [["Ba", "4a", 0, 0.0364, 0], ["Ba", "4a", 0, 0.2206, 0.3726], ["Cd", "4a", 0, 0.4061, 0.1589], ["Bi", "4a", 0, 0.4272, 0.7957], ["As", "4a", 0, 0.1665, 0.7383]], "relaxed_in": "r²SCAN+rVV10", "starting_structure": "a calculated one, made by putting other elements into a structure from the Materials Project or the Crystallography Open Database and relaxing it with the learned potential PET-OMat"}, "ground_state": {"method": "r²SCAN+rVV10", "program": "our DFT code", "energy_above_hull_meV_per_atom": 3, "magnetic_order": "none"}, "notes_on_the_results": {"notes": ["The highest energy at which Ba 5p holds most of the states is −13.22 eV, and the next band begins 2.50 eV above that.", "The rest of the states lies in shells that aren't named, such as most elements' outer s, or in no orbital, as between the atoms. At the conduction-band bottom it is so large that the named shells are a poor description. Most metals' empty p shells aren't projected on, so their neighbours' counts and shares take in part of that weight."]}, "run_times": {"this_property": ["Our DFT code, r²SCAN+rVV10 single point with density of states, 2 runs (10 atoms, 196 k-points, 1,008-point k-mesh for the density of states): 2.2 to 2.3 min each on 16 vCPUs (Intel Xeon).", "Of these, the runs added for the analysis of the shells (methods run: r²SCAN+rVV10) used 36 vCPU-minutes.", "Of these, the runs added for the analysis of the band edges (methods run: r²SCAN+rVV10) used 37 vCPU-minutes.", "A calculation may also rest on runs that weren't added for it."]}}